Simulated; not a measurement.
{"formula": "Zr4C3", "space_group": "C2/m", "property": "orbital make-up of the electronic states", "method": {"name": "r²SCAN, with Löwdin's projections of the states", "program": "our DFT code", "known_error": "In our tests on 61 crystals, our DFT code and VASP agreed within 0.05 eV on a centre and 1 point on a share nine times in ten, but another choice of orbitals often changes a share by 10 to 60% of itself, and typically moves a centre by 0.1 eV, or by 0.3 for an early metal's d and 0.7 for a metal's p."}, "notes": ["Our DFT code projects the states on free atoms' orbitals, made orthogonal by Löwdin's method, and our own script averages over energy, so counts and shares are approximate.", "A shell's centre is the mean energy of the middle 80% of its filled states, over all its element's atoms, and its marks are the means around their 10% and 90% points. Its count includes its share of the bonds, so a formally empty shell has one too.", "Energies are from the Fermi level, and states are counted down to −17 eV. A shell may have gaps between its marks, so its centre is a mean and needn't be a level. Weight in a distant band can pull a mark far out, and the centre too.", "Densities of states are of both spins, and are converged to about 5%, except beside narrow peaks and in dips. Those at the Fermi level are averaged over about 0.1 eV, so beside a steep edge they take in its tail.", "The rest of the states lies in shells that aren't named, such as most elements' outer s, or in no orbital, as between the atoms. Most metals' empty p shells aren't projected on, so their neighbours' counts and shares take in part of that weight."], "structure": {"cell": {"a": 9.453, "b": 13.346, "c": 8.155, "beta": 125.13}, "sites": [["Zr", "4g", 0, 0.1249, 0], ["Zr", "4g", 0, 0.3656, 0], ["Zr", "4i", 0.1154, 0, 0.7497], ["Zr", "4i", 0.3562, 0, 0.232], ["Zr", "8j", 0.1306, 0.2455, 0.76], ["Zr", "8j", 0.2356, 0.1297, 0.491], ["C", "4h", 0, 0.127, 0.5], ["C", "4i", 0.1299, 0, 0.2557], ["C", "8j", 0.1236, 0.2514, 0.2517], ["C", "8j", 0.2469, 0.3766, 0.9991]], "relaxed_in": "r²SCAN", "starting_structure": "a calculated one from the Open Quantum Materials Database"}, "values": {"filled_shells": {"Zr 4d": {"electrons_per_atom": 2.8, "centre_eV": null, "lower_mark_eV": null, "upper_mark_eV": -0.7}, "C 2p": {"electrons_per_atom": 3.3, "centre_eV": -3.03, "lower_mark_eV": -4.5, "upper_mark_eV": -1.9}}, "states_at_the_fermi_level_per_eV_per_atom": 0.26, "mean_states_per_eV_per_atom_in_ranges_from_the_fermi_level": {"−1.5 to 0 eV": 0.37, "−0.3 to 0 eV": 0.21, "0 to 0.3 eV": 0.34, "0 to 1.5 eV": 0.39}, "shares_at_the_fermi_level_percent": {"Zr 4d": 84, "C 2p": 11, "the rest": 6}, "states_at_the_fermi_level_per_eV_per_atom_of_its_element": {"Zr 4d": 0.37, "C 2p": 0.063}}, "ground_state": {"method": "r²SCAN", "program": "our DFT code", "energy_above_hull_meV_per_atom": 0, "magnetic_order": "none"}, "notes_on_the_results": {"notes": ["Part of Zr 4d lies far down, among the s bands, which pull its lower mark down to −8.1 eV, and can pull its centre too, which comes out at −2.83 eV, so neither is given as a value.", "Within 1.5 eV of the Fermi level the density of states, per eV and atom and averaged over about 0.1 eV, is highest (0.69) at −0.95 eV. It stays above half of that from −1.28 to −0.68 eV. Within 1.5 eV of the Fermi level it is lowest (0.13) at the lower end of that range."]}, "run_times": {"this_property": ["Our DFT code, r²SCAN single point with density of states (28 atoms, 6×6×6 k-mesh, 10×10×10 k-mesh for the density of states): 2.8 min on 16 vCPUs (AMD EPYC)."]}}